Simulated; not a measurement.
{"material": "amorphous Al₀.₆Ti₀.₄O₁.₇ on GaN", "family": "amorphous insulators on GaN and silicon carbide", "design": {"channel": "GaN", "host": "Al", "guest": "Ti", "share": 0.4, "nitrogen": 0}, "what": "one periodic stack of amorphous Al₀.₆Ti₀.₄O₁.₇ and GaN(0001), with two interfaces", "formula": "Al26Ga120Ti17H18N120O82", "method": "Quenched from the melt with the learned potential PET-MAD, and partly relaxed in r²SCAN with the channel's inner planes held. The barriers use this stack's line-up, HSE06 edges for the channel, and dielectric-dependent PBE0 edges for the vibrating glass. The channel is two mirrored halves, whose backs are capped with hydrogen and face each other across a gap.", "check_against_measurements": {"summary": "Barriers for holes were compared with 18 photoemission values from three groups, mostly of simple oxides on GaN. A change of insulator within one group's values was 0.63 eV off, against 1.03 eV for predicting no change, but among the metal oxides alone it was hardly better than predicting no change. Barriers for electrons failed the same check (1.6 eV off, no better than no change), and oxynitrides, the interface's own dipole and the other properties are unchecked.", "properties": {"barrier for holes": {"bar": "missed, with an error in a change of 0.63 eV, where 0.5 was allowed and predicting no change gives 1.03", "least_change_taken_as_resolved": "0.65 eV"}}, "failed": {"barrier for electrons": "an error in a change of 1.63 eV, against a bar of 0.50 and 1.60 for predicting no change"}}, "known_limit": "Against 12 measured cases on GaN and SiC, ten of this method's conduction edges were within about 0.8 eV, as often high as low. MgO's was about 3 eV too low, and that of an oxide of Al and Ti 1.5 eV too high. So a change in the barrier for electrons between insulators was no better than predicting none.", "caveats": ["By our own rule, a cell is partly crystallised if its cations' strongest Bragg peak is over half a perfect crystal's. Glassy ones have 0.15 to 0.4 of it, and some lie between.", "The hybrid's gaps of these glasses can miss those of real films by about 2 eV either way. Silica's is 9.9 eV against a measured 8.9 (Afanas'ev and Stesmans, 2000), and MgO's barriers on GaN are 2.3 eV for holes and 0.1 for electrons, against a measured 1.2 and 2.8 (Supardan and colleagues, 2019)."], "why_null": "On GaN, this method put the conduction edge about 3 eV too low for MgO, and 1.5 eV too high for an oxide of Al and Ti, so it gives no barrier for electrons for insulators like those.", "against_photoemission": "This very pair wasn't compared. In the check's Al₀.₆₄Ti₀.₃₆O₁.₆₈ on GaN, the insulator's conduction edge over the channel's valence edge is 1.55 eV above one group's measured value, and the barrier for holes is 0.66 eV above one group's measured value. This design may miss by another amount.", "quench_ps": 13.8, "partly_crystallised": false, "strongest_bragg_peak_of_the_cations": 0.292, "barriers_ev": {"electrons": null, "holes": 1.022}, "r2scan_gap_at_one_k_point_ev": 2.412, "largest_force_left_ev_angstrom": 0.057, "structure_from_learned_potential": {"lattice_angstrom": [[9.567, 5.524, 0.0], [-9.567, 5.524, 0.0], [0.0, 0.0, 45.758]], "sites_fractional": [["Ga", 0.0001, 0.5011, 0.6138], ["Ga", 0.1721, 0.8307, 0.6132], ["Ga", 0.9994, 0.0013, 0.6132], ["Ga", 0.168, 0.3342, 0.6125], ["Ga", 0.3306, 0.6665, 0.6149], ["Ga", 0.3297, 0.1631, 0.6136], ["Ga", 0.5019, 0.5013, 0.6118], ["Ga", 0.6688, 0.8351, 0.6137], ["Ga", 0.5062, 0.0062, 0.6117], ["Ga", 0.6668, 0.3376, 0.6102], ["Ga", 0.8356, 0.6681, 0.6124], ["Ga", 0.8338, 0.1645, 0.613], ["N", 0.1686, 0.666, 0.5984], ["N", 0.3352, 0.9999, 0.5989], ["N", 0.1666, 0.1672, 0.599], ["N", 0.335, 0.5023, 0.5995], ["N", 0.499, 0.8336, 0.6006], ["N", 0.4951, 0.3313, 0.5989], ["N", 0.6674, 0.668, 0.5989], ["N", 0.834, 0.9995, 0.5983], ["N", 0.6707, 0.1713, 0.5979], ["N", 0.8347, 0.5026, 0.5981], ["N", 0.0059, 0.8362, 0.6004], ["N", 0.0008, 0.3329, 0.5998], ["Ga", 0.1672, 0.6666, 0.5564], ["Ga", 0.3333, 0.9999, 0.5564], ["Ga", 0.1667, 0.1667, 0.5565], ["Ga", 0.3334, 0.5007, 0.5566], ["Ga", 0.4994, 0.8327, 0.5571], ["Ga", 0.4986, 0.3326, 0.5561], ["Ga", 0.6669, 0.6672, 0.5564], ["Ga", 0.8334, 1.0, 0.5562], ["Ga", 0.6675, 0.1671, 0.5558], ["Ga", 0.8343, 0.5008, 0.556], ["Ga", 0.0014, 0.8341, 0.5569], ["Ga", 0.9999, 0.3334, 0.5569], ["N", 0.0, 0.5, 0.5424], ["N", 0.1667, 0.8333, 0.5424], ["N", 0.0, 0.0, 0.5424], ["N", 0.1667, 0.3333, 0.5424], ["N", 0.3333, 0.6667, 0.5424], ["N", 0.3333, 0.1667, 0.5424], ["N", 0.5, 0.5, 0.5424], ["N", 0.6667, 0.8333, 0.5424], ["N", 0.5, 0.0, 0.5424], ["N", 0.6667, 0.3333, 0.5424], ["N", 0.8333, 0.6667, 0.5424], ["N", 0.8333, 0.1667, 0.5424], ["Ga", 0.0, 0.5, 0.4997], ["Ga", 0.1667, 0.8333, 0.4997], ["Ga", 0.0, 0.0, 0.4997], ["Ga", 0.1667, 0.3333, 0.4997], ["Ga", 0.3333, 0.6667, 0.4997], ["Ga", 0.3333, 0.1667, 0.4997], ["Ga", 0.5, 0.5, 0.4997], ["Ga", 0.6667, 0.8333, 0.4997], ["Ga", 0.5, 0.0, 0.4997], ["Ga", 0.6667, 0.3333, 0.4997], ["Ga", 0.8333, 0.6667, 0.4997], ["Ga", 0.8333, 0.1667, 0.4997], ["N", 0.1667, 0.6667, 0.4857], ["N", 0.3333, 1.0, 0.4857], ["N", 0.1667, 0.1667, 0.4857], ["N", 0.3333, 0.5, 0.4857], ["N", 0.5, 0.8333, 0.4857], ["N", 0.5, 0.3333, 0.4857], ["N", 0.6667, 0.6667, 0.4857], ["N", 0.8333, 1.0, 0.4857], ["N", 0.6667, 0.1667, 0.4857], ["N", 0.8333, 0.5, 0.4857], ["N", 0.0, 0.8333, 0.4857], ["N", 1.0, 0.3333, 0.4857], ["Ga", 0.1667, 0.6667, 0.4429], ["Ga", 0.3333, 1.0, 0.4429], ["Ga", 0.1667, 0.1667, 0.4429], ["Ga", 0.3333, 0.5, 0.4429], ["Ga", 0.5, 0.8333, 0.4429], ["Ga", 0.5, 0.3333, 0.4429], ["Ga", 0.6667, 0.6667, 0.4429], ["Ga", 0.8333, 1.0, 0.4429], ["Ga", 0.6667, 0.1667, 0.4429], ["Ga", 0.8333, 0.5, 0.4429], ["Ga", 0.0, 0.8333, 0.4429], ["Ga", 1.0, 0.3333, 0.4429], ["N", 0.0, 0.5, 0.4289], ["N", 0.1667, 0.8333, 0.4289], ["N", 0.0, 0.0, 0.4289], ["N", 0.1667, 0.3333, 0.4289], ["N", 0.3333, 0.6667, 0.4289], ["N", 0.3333, 0.1667, 0.4289], ["N", 0.5, 0.5, 0.4289], ["N", 0.6667, 0.8333, 0.4289], ["N", 0.5, 0.0, 0.4289], ["N", 0.6667, 0.3333, 0.4289], ["N", 0.8333, 0.6667, 0.4289], ["N", 0.8333, 0.1667, 0.4289], ["Ga", 0.0, 0.5, 0.3861], ["Ga", 0.1667, 0.8333, 0.3861], ["Ga", 0.0, 0.0, 0.3861], ["Ga", 0.1667, 0.3333, 0.3861], ["Ga", 0.3333, 0.6667, 0.3861], ["Ga", 0.3333, 0.1667, 0.3861], ["Ga", 0.5, 0.5, 0.3861], ["Ga", 0.6667, 0.8333, 0.3861], ["Ga", 0.5, 0.0, 0.3861], ["Ga", 0.6667, 0.3333, 0.3861], ["Ga", 0.8333, 0.6667, 0.3861], ["Ga", 0.8333, 0.1667, 0.3861], ["N", 0.1667, 0.6667, 0.3722], ["N", 0.3333, 1.0, 0.3722], ["N", 0.1667, 0.1667, 0.3722], ["N", 0.3333, 0.5, 0.3722], ["N", 0.5, 0.8333, 0.3722], ["N", 0.5, 0.3333, 0.3722], ["N", 0.6667, 0.6667, 0.3722], ["N", 0.8333, 1.0, 0.3722], ["N", 0.6667, 0.1667, 0.3722], ["N", 0.8333, 0.5, 0.3722], ["N", 0.0, 0.8333, 0.3722], ["N", 1.0, 0.3333, 0.3722], ["H", 0.3333, 1.0, 0.3499], ["H", 0.1667, 0.1667, 0.3499], ["H", 0.3333, 0.5, 0.3499], ["H", 0.5, 0.8333, 0.3499], ["H", 0.6667, 0.6667, 0.3499], ["H", 0.6667, 0.1667, 0.3499], ["H", 0.8333, 0.5, 0.3499], ["H", 0.0, 0.8333, 0.3499], ["H", 1.0, 0.3333, 0.3499], ["Ga", 0.9955, 0.5008, 0.0019], ["Ga", 0.1596, 0.8315, 0.9999], ["Ga", 0.0013, 0.0024, 0.0009], ["Ga", 0.1636, 0.341, 0.0003], ["Ga", 0.329, 0.6691, 0.998], ["Ga", 0.3349, 0.1675, 0.0025], ["Ga", 0.4916, 0.4947, 0.9974], ["Ga", 0.6653, 0.8347, 0.0003], ["Ga", 0.4977, 0.9993, 0.0017], ["Ga", 0.6653, 0.3316, 0.001], ["Ga", 0.8301, 0.6675, 0.0005], ["Ga", 0.829, 0.166, 0.9997], ["N", 0.1639, 0.668, 0.014], ["N", 0.3286, 0.995, 0.0147], ["N", 0.1662, 0.1722, 0.0134], ["N", 0.3318, 0.5057, 0.0138], ["N", 0.4975, 0.8301, 0.0139], ["N", 0.5004, 0.3342, 0.0143], ["N", 0.6605, 0.6642, 0.0125], ["N", 0.8336, 0.0012, 0.0139], ["N", 0.6635, 0.1642, 0.0152], ["N", 0.8301, 0.5022, 0.0146], ["N", 0.9967, 0.8344, 0.0149], ["N", 0.9935, 0.3325, 0.0142], ["Ga", 0.1673, 0.6673, 0.0567], ["Ga", 0.3326, 0.9986, 0.0571], ["Ga", 0.1664, 0.1677, 0.0567], ["Ga", 0.334, 0.5016, 0.0562], ["Ga", 0.4993, 0.832, 0.0566], ["Ga", 0.5007, 0.3343, 0.0568], ["Ga", 0.6652, 0.6658, 0.056], ["Ga", 0.8334, 0.0003, 0.0567], ["Ga", 0.6666, 0.1664, 0.0572], ["Ga", 0.8329, 0.5004, 0.0571], ["Ga", 0.9999, 0.8333, 0.0571], ["Ga", 0.9991, 0.3328, 0.0568], ["N", 0.0, 0.5, 0.0707], ["N", 0.1667, 0.8333, 0.0707], ["N", 0.0, 0.0, 0.0707], ["N", 0.1667, 0.3333, 0.0707], ["N", 0.3333, 0.6667, 0.0707], ["N", 0.3333, 0.1667, 0.0707], ["N", 0.5, 0.5, 0.0707], ["N", 0.6667, 0.8333, 0.0707], ["N", 0.5, 0.0, 0.0707], ["N", 0.6667, 0.3333, 0.0707], ["N", 0.8333, 0.6667, 0.0707], ["N", 0.8333, 0.1667, 0.0707], ["Ga", 0.0, 0.5, 0.1135], ["Ga", 0.1667, 0.8333, 0.1135], ["Ga", 0.0, 0.0, 0.1135], ["Ga", 0.1667, 0.3333, 0.1135], ["Ga", 0.3333, 0.6667, 0.1135], ["Ga", 0.3333, 0.1667, 0.1135], ["Ga", 0.5, 0.5, 0.1135], ["Ga", 0.6667, 0.8333, 0.1135], ["Ga", 0.5, 0.0, 0.1135], ["Ga", 0.6667, 0.3333, 0.1135], ["Ga", 0.8333, 0.6667, 0.1135], ["Ga", 0.8333, 0.1667, 0.1135], ["N", 0.1667, 0.6667, 0.1275], ["N", 0.3333, 1.0, 0.1275], ["N", 0.1667, 0.1667, 0.1275], ["N", 0.3333, 0.5, 0.1275], ["N", 0.5, 0.8333, 0.1275], ["N", 0.5, 0.3333, 0.1275], ["N", 0.6667, 0.6667, 0.1275], ["N", 0.8333, 1.0, 0.1275], ["N", 0.6667, 0.1667, 0.1275], ["N", 0.8333, 0.5, 0.1275], ["N", 0.0, 0.8333, 0.1275], ["N", 1.0, 0.3333, 0.1275], ["Ga", 0.1667, 0.6667, 0.1703], ["Ga", 0.3333, 1.0, 0.1703], ["Ga", 0.1667, 0.1667, 0.1703], ["Ga", 0.3333, 0.5, 0.1703], ["Ga", 0.5, 0.8333, 0.1703], ["Ga", 0.5, 0.3333, 0.1703], ["Ga", 0.6667, 0.6667, 0.1703], ["Ga", 0.8333, 1.0, 0.1703], ["Ga", 0.6667, 0.1667, 0.1703], ["Ga", 0.8333, 0.5, 0.1703], ["Ga", 0.0, 0.8333, 0.1703], ["Ga", 1.0, 0.3333, 0.1703], ["N", 0.0, 0.5, 0.1843], ["N", 0.1667, 0.8333, 0.1843], ["N", 0.0, 0.0, 0.1843], ["N", 0.1667, 0.3333, 0.1843], ["N", 0.3333, 0.6667, 0.1843], ["N", 0.3333, 0.1667, 0.1843], ["N", 0.5, 0.5, 0.1843], ["N", 0.6667, 0.8333, 0.1843], ["N", 0.5, 0.0, 0.1843], ["N", 0.6667, 0.3333, 0.1843], ["N", 0.8333, 0.6667, 0.1843], ["N", 0.8333, 0.1667, 0.1843], ["Ga", 0.0, 0.5, 0.227], ["Ga", 0.1667, 0.8333, 0.227], ["Ga", 0.0, 0.0, 0.227], ["Ga", 0.1667, 0.3333, 0.227], ["Ga", 0.3333, 0.6667, 0.227], ["Ga", 0.3333, 0.1667, 0.227], ["Ga", 0.5, 0.5, 0.227], ["Ga", 0.6667, 0.8333, 0.227], ["Ga", 0.5, 0.0, 0.227], ["Ga", 0.6667, 0.3333, 0.227], ["Ga", 0.8333, 0.6667, 0.227], ["Ga", 0.8333, 0.1667, 0.227], ["N", 0.1667, 0.6667, 0.241], ["N", 0.3333, 1.0, 0.241], ["N", 0.1667, 0.1667, 0.241], ["N", 0.3333, 0.5, 0.241], ["N", 0.5, 0.8333, 0.241], ["N", 0.5, 0.3333, 0.241], ["N", 0.6667, 0.6667, 0.241], ["N", 0.8333, 1.0, 0.241], ["N", 0.6667, 0.1667, 0.241], ["N", 0.8333, 0.5, 0.241], ["N", 0.0, 0.8333, 0.241], ["N", 1.0, 0.3333, 0.241], ["H", 0.3333, 1.0, 0.2633], ["H", 0.1667, 0.1667, 0.2633], ["H", 0.3333, 0.5, 0.2633], ["H", 0.5, 0.8333, 0.2633], ["H", 0.6667, 0.6667, 0.2633], ["H", 0.6667, 0.1667, 0.2633], ["H", 0.8333, 0.5, 0.2633], ["H", 0.0, 0.8333, 0.2633], ["H", 1.0, 0.3333, 0.2633], ["Ti", 0.11, 0.1724, 0.6769], ["O", 0.1802, 0.6705, 0.7602], ["O", 0.9897, 0.9092, 0.8024], ["O", 0.4395, 0.9983, 0.8647], ["Ti", 0.3485, 0.9991, 0.6699], ["O", 0.8485, 0.2054, 0.7583], ["O", 0.4106, 0.7646, 0.8013], ["O", 0.8124, 0.1554, 0.9593], ["O", 0.5203, 0.6388, 0.8705], ["O", 0.2903, 0.5068, 0.9157], ["Ti", 0.8025, 0.308, 0.935], ["Al", 0.3642, 0.3278, 0.7192], ["O", 0.9946, 0.3719, 0.9152], ["O", 0.2139, 0.5407, 0.8598], ["Al", 0.385, 0.8496, 0.9369], ["O", 0.6838, 0.1508, 0.9137], ["Al", 0.1662, 0.3747, 0.8404], ["O", 0.1997, 0.3384, 0.6537], ["Al", 0.1411, 0.6444, 0.674], ["O", 0.5074, 0.9751, 0.9622], ["O", 0.8113, 0.2996, 0.8118], ["O", 0.0363, 0.7114, 0.6965], ["O", 0.6974, 0.3188, 0.9626], ["Al", 0.8115, 0.042, 0.7736], ["O", 0.425, 0.97, 0.7627], ["Al", 0.6572, 0.6791, 0.8474], ["O", 0.2004, 0.3411, 0.8066], ["O", 0.6652, 0.9834, 0.7045], ["O", 0.9057, 0.4952, 0.8662], ["O", 0.3871, 0.5607, 0.7638], ["Al", 0.9297, 0.9813, 0.8297], ["O", 0.1533, 0.5785, 0.7087], ["Al", 0.3024, 0.3814, 0.9392], ["O", 0.51, 0.3312, 0.703], ["Ti", 0.256, 0.9455, 0.8797], ["Al", 0.9934, 0.2157, 0.7372], ["O", 0.993, 0.3093, 0.853], ["O", 0.8606, 0.0716, 0.8111], ["O", 0.9346, 0.606, 0.8148], ["Al", 0.1974, 0.1765, 0.8821], ["O", 0.089, 0.8274, 0.8606], ["O", 0.7265, 0.267, 0.7007], ["O", 0.6178, 0.6891, 0.8104], ["Al", 0.3051, 0.8123, 0.7819], ["O", 0.8618, 0.4691, 0.7445], ["O", 0.0089, 0.5253, 0.652], ["Ti", 0.0395, 0.4672, 0.8805], ["O", 0.2384, 0.2207, 0.9204], ["O", 0.2181, 0.1771, 0.7054], ["O", 0.4229, 0.1486, 0.8074], ["Al", 0.2772, 0.5622, 0.7318], ["O", 0.9921, 0.0272, 0.6531], ["Al", 0.6823, 0.3686, 0.7206], ["O", 0.2185, 0.0378, 0.7623], ["O", 0.8443, 0.689, 0.9598], ["Ti", 0.7591, 0.4375, 0.8298], ["O", 0.4963, 0.4943, 0.6537], ["Ti", 0.5114, 0.9283, 0.7295], ["Ti", 0.5254, 0.7255, 0.7834], ["Al", 0.8336, 0.1858, 0.8357], ["O", 0.3747, 0.3081, 0.7574], ["O", 0.3518, 0.4775, 0.7059], ["O", 0.4543, 0.4532, 0.9594], ["O", 0.3223, 0.1255, 0.9635], ["Ti", 0.0432, 0.7825, 0.8208], ["O", 0.3987, 0.9806, 0.7052], ["Al", 0.3518, 0.53, 0.8797], ["O", 0.168, 0.3842, 0.9613], ["O", 0.2982, 0.1219, 0.6534], ["O", 0.1108, 0.6328, 0.9121], ["O", 0.6571, 0.3403, 0.6506], ["Al", 0.5924, 0.022, 0.8843], ["O", 0.2105, 0.8461, 0.8072], ["Al", 0.2779, 0.3818, 0.7734], ["O", 0.3063, 0.6281, 0.6553], ["Ti", 0.8389, 0.8473, 0.9413], ["O", 0.7145, 0.062, 0.8582], ["O", 0.9018, 0.7322, 0.9048], ["O", 0.9701, 0.1676, 0.6995], ["Ti", 0.3988, 0.137, 0.7696], ["O", 0.2997, 0.6874, 0.9571], ["O", 0.7331, 0.5379, 0.701], ["Al", 0.9527, 0.8953, 0.8822], ["O", 0.7167, 0.5594, 0.8564], ["Al", 0.8166, 0.5659, 0.8865], ["O", 0.6979, 0.8698, 0.9588], ["O", 0.8246, 0.6757, 0.6519], ["Al", 0.0374, 0.9423, 0.7639], ["O", 0.8284, 0.8315, 0.8519], ["O", 0.5321, 0.8919, 0.913], ["O", 0.1533, 0.3666, 0.7457], ["Al", 0.6622, 0.0093, 0.9416], ["O", 0.3149, 0.1271, 0.8655], ["O", 0.6473, 0.9014, 0.7646], ["Ti", 0.8721, 0.716, 0.689], ["O", 0.8514, 0.9315, 0.9087], ["O", 0.2677, 0.348, 0.867], ["Al", 0.344, 0.4999, 0.6682], ["Al", 0.1544, 0.5177, 0.9386], ["O", 0.0393, 0.0685, 0.8599], ["O", 0.6266, 0.2892, 0.8515], ["Al", 0.6045, 0.4403, 0.6728], ["Ti", 0.7685, 0.3322, 0.7731], ["O", 0.2228, 0.8237, 0.6535], ["O", 0.6818, 0.8556, 0.653], ["O", 0.6921, 0.4253, 0.7945], ["O", 0.0099, 0.986, 0.9591], ["O", 0.3039, 0.9349, 0.9183], ["Ti", 0.9816, 0.6491, 0.937], ["O", 0.8475, 0.8605, 0.6988], ["O", 0.126, 0.8235, 0.9587], ["O", 0.9938, 0.7743, 0.7494], ["O", 0.4167, 0.7499, 0.728], ["O", 0.5198, 0.056, 0.6519], ["Al", 0.4627, 0.1534, 0.8444], ["Ti", 0.79, 0.9774, 0.6801], ["Ti", 0.036, 0.6436, 0.7367], ["O", 0.6031, 0.2512, 0.7524], ["O", 0.8214, 0.4842, 0.9194], ["O", 0.8008, 0.1479, 0.6524], ["Ti", 0.1885, 0.0163, 0.9404], ["Al", 0.6878, 0.2027, 0.6668], ["O", 0.0023, 0.5165, 0.9609], ["O", 0.961, 0.0501, 0.7554], ["O", 0.1235, 0.9891, 0.9008]]}, "structure_after_r2scan": {"lattice_angstrom": [[9.567, 5.524, 0.0], [-9.567, 5.524, 0.0], [0.0, 0.0, 45.758]], "sites_fractional": [["Ga", 0.0001, 0.5004, 0.6137], ["Ga", 0.1725, 0.8294, 0.6137], ["Ga", 0.9992, 0.0001, 0.6133], ["Ga", 0.1685, 0.3332, 0.6126], ["Ga", 0.3309, 0.665, 0.6146], ["Ga", 0.3294, 0.1619, 0.6139], ["Ga", 0.5013, 0.5003, 0.6118], ["Ga", 0.6693, 0.8343, 0.6135], ["Ga", 0.5055, 0.0048, 0.6116], ["Ga", 0.6673, 0.3352, 0.6104], ["Ga", 0.8306, 0.6621, 0.614], ["Ga", 0.8342, 0.1633, 0.6128], ["N", 0.1691, 0.6656, 0.5984], ["N", 0.3344, 0.9986, 0.5989], ["N", 0.1663, 0.1657, 0.599], ["N", 0.3347, 0.501, 0.5992], ["N", 0.4995, 0.8328, 0.6006], ["N", 0.4955, 0.33, 0.5991], ["N", 0.6676, 0.667, 0.5989], ["N", 0.8345, 0.9986, 0.5981], ["N", 0.6706, 0.1693, 0.5978], ["N", 0.8345, 0.5013, 0.5982], ["N", 0.0023, 0.8312, 0.6019], ["N", 0.0014, 0.3323, 0.5999], ["Ga", 0.1672, 0.6666, 0.5565], ["Ga", 0.3332, 0.9998, 0.5565], ["Ga", 0.1667, 0.1666, 0.5565], ["Ga", 0.3333, 0.5005, 0.5565], ["Ga", 0.4995, 0.8327, 0.5571], ["Ga", 0.4987, 0.3325, 0.5564], ["Ga", 0.6672, 0.6671, 0.5565], ["Ga", 0.8335, 1.0, 0.5562], ["Ga", 0.6675, 0.167, 0.5558], ["Ga", 0.8343, 0.5009, 0.5562], ["Ga", 0.0004, 0.8328, 0.5575], ["Ga", 0.0001, 0.3334, 0.5569], ["N", 0.0, 0.5, 0.5424], ["N", 0.1667, 0.8333, 0.5424], ["N", 0.0, 0.0, 0.5424], ["N", 0.1667, 0.3333, 0.5424], ["N", 0.3333, 0.6667, 0.5424], ["N", 0.3333, 0.1667, 0.5424], ["N", 0.5, 0.5, 0.5424], ["N", 0.6667, 0.8333, 0.5424], ["N", 0.5, 0.0, 0.5424], ["N", 0.6667, 0.3333, 0.5424], ["N", 0.8333, 0.6667, 0.5424], ["N", 0.8333, 0.1667, 0.5424], ["Ga", 0.0, 0.5, 0.4997], ["Ga", 0.1667, 0.8333, 0.4997], ["Ga", 0.0, 0.0, 0.4997], ["Ga", 0.1667, 0.3333, 0.4997], ["Ga", 0.3333, 0.6667, 0.4997], ["Ga", 0.3333, 0.1667, 0.4997], ["Ga", 0.5, 0.5, 0.4997], ["Ga", 0.6667, 0.8333, 0.4997], ["Ga", 0.5, 0.0, 0.4997], ["Ga", 0.6667, 0.3333, 0.4997], ["Ga", 0.8333, 0.6667, 0.4997], ["Ga", 0.8333, 0.1667, 0.4997], ["N", 0.1667, 0.6667, 0.4857], ["N", 0.3333, 1.0, 0.4857], ["N", 0.1667, 0.1667, 0.4857], ["N", 0.3333, 0.5, 0.4857], ["N", 0.5, 0.8333, 0.4857], ["N", 0.5, 0.3333, 0.4857], ["N", 0.6667, 0.6667, 0.4857], ["N", 0.8333, 1.0, 0.4857], ["N", 0.6667, 0.1667, 0.4857], ["N", 0.8333, 0.5, 0.4857], ["N", 0.0, 0.8333, 0.4857], ["N", 1.0, 0.3333, 0.4857], ["Ga", 0.1667, 0.6667, 0.4429], ["Ga", 0.3333, 1.0, 0.4429], ["Ga", 0.1667, 0.1667, 0.4429], ["Ga", 0.3333, 0.5, 0.4429], ["Ga", 0.5, 0.8333, 0.4429], ["Ga", 0.5, 0.3333, 0.4429], ["Ga", 0.6667, 0.6667, 0.4429], ["Ga", 0.8333, 1.0, 0.4429], ["Ga", 0.6667, 0.1667, 0.4429], ["Ga", 0.8333, 0.5, 0.4429], ["Ga", 0.0, 0.8333, 0.4429], ["Ga", 1.0, 0.3333, 0.4429], ["N", 0.0, 0.5, 0.4289], ["N", 0.1667, 0.8333, 0.4289], ["N", 0.0, 0.0, 0.4289], ["N", 0.1667, 0.3333, 0.4289], ["N", 0.3333, 0.6667, 0.4289], ["N", 0.3333, 0.1667, 0.4289], ["N", 0.5, 0.5, 0.4289], ["N", 0.6667, 0.8333, 0.4289], ["N", 0.5, 0.0, 0.4289], ["N", 0.6667, 0.3333, 0.4289], ["N", 0.8333, 0.6667, 0.4289], ["N", 0.8333, 0.1667, 0.4289], ["Ga", 0.0, 0.5, 0.3861], ["Ga", 0.1667, 0.8333, 0.3861], ["Ga", 0.0, 0.0, 0.3861], ["Ga", 0.1667, 0.3333, 0.3861], ["Ga", 0.3333, 0.6667, 0.3861], ["Ga", 0.3333, 0.1667, 0.3861], ["Ga", 0.5, 0.5, 0.3861], ["Ga", 0.6667, 0.8333, 0.3861], ["Ga", 0.5, 0.0, 0.3861], ["Ga", 0.6667, 0.3333, 0.3861], ["Ga", 0.8333, 0.6667, 0.3861], ["Ga", 0.8333, 0.1667, 0.3861], ["N", 0.1667, 0.6667, 0.3722], ["N", 0.3333, 1.0, 0.3722], ["N", 0.1667, 0.1667, 0.3722], ["N", 0.3333, 0.5, 0.3722], ["N", 0.5, 0.8333, 0.3722], ["N", 0.5, 0.3333, 0.3722], ["N", 0.6667, 0.6667, 0.3722], ["N", 0.8333, 1.0, 0.3722], ["N", 0.6667, 0.1667, 0.3722], ["N", 0.8333, 0.5, 0.3722], ["N", 0.0, 0.8333, 0.3722], ["N", 1.0, 0.3333, 0.3722], ["H", 0.3333, 1.0, 0.3499], ["H", 0.1667, 0.1667, 0.3499], ["H", 0.3333, 0.5, 0.3499], ["H", 0.5, 0.8333, 0.3499], ["H", 0.6667, 0.6667, 0.3499], ["H", 0.6667, 0.1667, 0.3499], ["H", 0.8333, 0.5, 0.3499], ["H", 0.0, 0.8333, 0.3499], ["H", 1.0, 0.3333, 0.3499], ["Ga", 0.9977, 0.5012, 0.0007], ["Ga", 0.1606, 0.8307, 0.9993], ["Ga", 0.005, 0.0041, 0.0013], ["Ga", 0.1661, 0.3414, 0.0003], ["Ga", 0.3315, 0.6696, 0.9981], ["Ga", 0.3373, 0.1676, 0.0023], ["Ga", 0.4933, 0.4942, 0.9976], ["Ga", 0.6672, 0.8362, 0.0007], ["Ga", 0.4992, 0.9998, 0.0016], ["Ga", 0.6673, 0.3318, 0.0008], ["Ga", 0.8318, 0.6681, 0.9995], ["Ga", 0.8318, 0.1669, 0.0001], ["N", 0.1655, 0.668, 0.0137], ["N", 0.3295, 0.9943, 0.0145], ["N", 0.1696, 0.1735, 0.0135], ["N", 0.334, 0.5061, 0.0139], ["N", 0.4992, 0.8309, 0.014], ["N", 0.5027, 0.334, 0.0144], ["N", 0.6626, 0.665, 0.0122], ["N", 0.8365, 0.002, 0.0142], ["N", 0.6654, 0.1643, 0.0152], ["N", 0.8328, 0.5035, 0.014], ["N", 0.9983, 0.8344, 0.0146], ["N", 0.9965, 0.334, 0.0141], ["Ga", 0.1672, 0.6672, 0.0564], ["Ga", 0.3326, 0.9984, 0.057], ["Ga", 0.167, 0.1681, 0.0567], ["Ga", 0.3342, 0.5017, 0.0562], ["Ga", 0.4993, 0.8321, 0.0566], ["Ga", 0.501, 0.3342, 0.0568], ["Ga", 0.6656, 0.6658, 0.0558], ["Ga", 0.8338, 0.0005, 0.0568], ["Ga", 0.6666, 0.1664, 0.0571], ["Ga", 0.8334, 0.5008, 0.0566], ["Ga", 0.9999, 0.833, 0.0569], ["Ga", 0.9994, 0.3333, 0.0567], ["N", 0.0, 0.5, 0.0707], ["N", 0.1667, 0.8333, 0.0707], ["N", 0.0, 0.0, 0.0707], ["N", 0.1667, 0.3333, 0.0707], ["N", 0.3333, 0.6667, 0.0707], ["N", 0.3333, 0.1667, 0.0707], ["N", 0.5, 0.5, 0.0707], ["N", 0.6667, 0.8333, 0.0707], ["N", 0.5, 0.0, 0.0707], ["N", 0.6667, 0.3333, 0.0707], ["N", 0.8333, 0.6667, 0.0707], ["N", 0.8333, 0.1667, 0.0707], ["Ga", 0.0, 0.5, 0.1135], ["Ga", 0.1667, 0.8333, 0.1135], ["Ga", 0.0, 0.0, 0.1135], ["Ga", 0.1667, 0.3333, 0.1135], ["Ga", 0.3333, 0.6667, 0.1135], ["Ga", 0.3333, 0.1667, 0.1135], ["Ga", 0.5, 0.5, 0.1135], ["Ga", 0.6667, 0.8333, 0.1135], ["Ga", 0.5, 0.0, 0.1135], ["Ga", 0.6667, 0.3333, 0.1135], ["Ga", 0.8333, 0.6667, 0.1135], ["Ga", 0.8333, 0.1667, 0.1135], ["N", 0.1667, 0.6667, 0.1275], ["N", 0.3333, 1.0, 0.1275], ["N", 0.1667, 0.1667, 0.1275], ["N", 0.3333, 0.5, 0.1275], ["N", 0.5, 0.8333, 0.1275], ["N", 0.5, 0.3333, 0.1275], ["N", 0.6667, 0.6667, 0.1275], ["N", 0.8333, 1.0, 0.1275], ["N", 0.6667, 0.1667, 0.1275], ["N", 0.8333, 0.5, 0.1275], ["N", 0.0, 0.8333, 0.1275], ["N", 1.0, 0.3333, 0.1275], ["Ga", 0.1667, 0.6667, 0.1703], ["Ga", 0.3333, 1.0, 0.1703], ["Ga", 0.1667, 0.1667, 0.1703], ["Ga", 0.3333, 0.5, 0.1703], ["Ga", 0.5, 0.8333, 0.1703], ["Ga", 0.5, 0.3333, 0.1703], ["Ga", 0.6667, 0.6667, 0.1703], ["Ga", 0.8333, 1.0, 0.1703], ["Ga", 0.6667, 0.1667, 0.1703], ["Ga", 0.8333, 0.5, 0.1703], ["Ga", 0.0, 0.8333, 0.1703], ["Ga", 1.0, 0.3333, 0.1703], ["N", 0.0, 0.5, 0.1843], ["N", 0.1667, 0.8333, 0.1843], ["N", 0.0, 0.0, 0.1843], ["N", 0.1667, 0.3333, 0.1843], ["N", 0.3333, 0.6667, 0.1843], ["N", 0.3333, 0.1667, 0.1843], ["N", 0.5, 0.5, 0.1843], ["N", 0.6667, 0.8333, 0.1843], ["N", 0.5, 0.0, 0.1843], ["N", 0.6667, 0.3333, 0.1843], ["N", 0.8333, 0.6667, 0.1843], ["N", 0.8333, 0.1667, 0.1843], ["Ga", 0.0, 0.5, 0.227], ["Ga", 0.1667, 0.8333, 0.227], ["Ga", 0.0, 0.0, 0.227], ["Ga", 0.1667, 0.3333, 0.227], ["Ga", 0.3333, 0.6667, 0.227], ["Ga", 0.3333, 0.1667, 0.227], ["Ga", 0.5, 0.5, 0.227], ["Ga", 0.6667, 0.8333, 0.227], ["Ga", 0.5, 0.0, 0.227], ["Ga", 0.6667, 0.3333, 0.227], ["Ga", 0.8333, 0.6667, 0.227], ["Ga", 0.8333, 0.1667, 0.227], ["N", 0.1667, 0.6667, 0.241], ["N", 0.3333, 1.0, 0.241], ["N", 0.1667, 0.1667, 0.241], ["N", 0.3333, 0.5, 0.241], ["N", 0.5, 0.8333, 0.241], ["N", 0.5, 0.3333, 0.241], ["N", 0.6667, 0.6667, 0.241], ["N", 0.8333, 1.0, 0.241], ["N", 0.6667, 0.1667, 0.241], ["N", 0.8333, 0.5, 0.241], ["N", 0.0, 0.8333, 0.241], ["N", 1.0, 0.3333, 0.241], ["H", 0.3333, 1.0, 0.2633], ["H", 0.1667, 0.1667, 0.2633], ["H", 0.3333, 0.5, 0.2633], ["H", 0.5, 0.8333, 0.2633], ["H", 0.6667, 0.6667, 0.2633], ["H", 0.6667, 0.1667, 0.2633], ["H", 0.8333, 0.5, 0.2633], ["H", 0.0, 0.8333, 0.2633], ["H", 1.0, 0.3333, 0.2633], ["Ti", 0.1199, 0.1699, 0.6762], ["O", 0.2068, 0.6671, 0.7593], ["O", 0.0027, 0.9082, 0.8019], ["O", 0.4514, 0.9966, 0.8644], ["Ti", 0.3511, 0.9998, 0.6703], ["O", 0.8566, 0.1976, 0.7573], ["O", 0.4308, 0.7687, 0.8018], ["O", 0.8184, 0.1578, 0.9599], ["O", 0.5304, 0.6316, 0.8701], ["O", 0.2971, 0.5026, 0.9154], ["Ti", 0.8107, 0.3115, 0.9357], ["Al", 0.3721, 0.3307, 0.7176], ["O", 0.0027, 0.3668, 0.9147], ["O", 0.2252, 0.5344, 0.8591], ["Al", 0.3939, 0.8473, 0.9366], ["O", 0.6929, 0.1525, 0.9138], ["Al", 0.1809, 0.37, 0.8395], ["O", 0.2029, 0.3375, 0.6537], ["Al", 0.1475, 0.6441, 0.6733], ["O", 0.5111, 0.9753, 0.9622], ["O", 0.8258, 0.2964, 0.8107], ["O", 0.0394, 0.7095, 0.6961], ["O", 0.6999, 0.318, 0.9625], ["Al", 0.8222, 0.0357, 0.7728], ["O", 0.4395, 0.9701, 0.7624], ["Al", 0.6682, 0.6718, 0.8471], ["O", 0.2203, 0.3403, 0.806], ["O", 0.6779, 0.9834, 0.704], ["O", 0.9143, 0.4808, 0.8655], ["O", 0.3986, 0.5632, 0.7633], ["Al", 0.9391, 0.9754, 0.8295], ["O", 0.1634, 0.5829, 0.7082], ["Al", 0.3063, 0.377, 0.9391], ["O", 0.513, 0.3349, 0.6988], ["Ti", 0.27, 0.9439, 0.8796], ["Al", 0.0046, 0.212, 0.7367], ["O", 0.0064, 0.3012, 0.8519], ["O", 0.8686, 0.0642, 0.8106], ["O", 0.9468, 0.6033, 0.8158], ["Al", 0.2056, 0.1703, 0.8817], ["O", 0.1042, 0.8319, 0.8593], ["O", 0.7271, 0.2595, 0.7008], ["O", 0.6314, 0.6834, 0.81], ["Al", 0.3237, 0.8116, 0.7818], ["O", 0.9013, 0.4735, 0.7479], ["O", 0.0108, 0.5276, 0.6519], ["Ti", 0.0489, 0.4538, 0.8795], ["O", 0.2411, 0.215, 0.9206], ["O", 0.2254, 0.1761, 0.7055], ["O", 0.4337, 0.1471, 0.8072], ["Al", 0.2861, 0.5688, 0.7326], ["O", 0.9916, 0.0226, 0.6532], ["Al", 0.6627, 0.3501, 0.7181], ["O", 0.2331, 0.0414, 0.7617], ["O", 0.8451, 0.6937, 0.9587], ["Ti", 0.7719, 0.4323, 0.8285], ["O", 0.4976, 0.4964, 0.6532], ["Ti", 0.5242, 0.9305, 0.7286], ["Ti", 0.5401, 0.7232, 0.7834], ["Al", 0.8447, 0.1811, 0.8348], ["O", 0.3898, 0.3119, 0.7555], ["O", 0.3564, 0.4792, 0.7056], ["O", 0.4557, 0.4468, 0.9599], ["O", 0.3295, 0.1245, 0.9635], ["Ti", 0.0564, 0.7812, 0.8198], ["O", 0.408, 0.9868, 0.7053], ["Al", 0.3619, 0.5248, 0.8795], ["O", 0.1726, 0.381, 0.9611], ["O", 0.2921, 0.1173, 0.6534], ["O", 0.1226, 0.6286, 0.9118], ["O", 0.6629, 0.3382, 0.6506], ["Al", 0.6052, 0.0241, 0.8843], ["O", 0.2228, 0.8407, 0.806], ["Al", 0.2916, 0.3827, 0.7722], ["O", 0.3065, 0.6267, 0.655], ["Ti", 0.8444, 0.8529, 0.9435], ["O", 0.7279, 0.0628, 0.8584], ["O", 0.9279, 0.7197, 0.9018], ["O", 0.9786, 0.1629, 0.699], ["Ti", 0.4125, 0.1377, 0.7692], ["O", 0.3067, 0.6857, 0.9571], ["O", 0.7398, 0.5327, 0.7051], ["Al", 0.9675, 0.8843, 0.8811], ["O", 0.7257, 0.5507, 0.8558], ["Al", 0.8258, 0.5521, 0.8851], ["O", 0.7027, 0.8766, 0.9595], ["O", 0.7869, 0.6297, 0.6539], ["Al", 0.053, 0.943, 0.7638], ["O", 0.84, 0.8239, 0.8513], ["O", 0.5431, 0.8942, 0.9132], ["O", 0.1621, 0.3649, 0.7456], ["Al", 0.6674, 0.0149, 0.942], ["O", 0.3299, 0.1272, 0.8663], ["O", 0.6581, 0.8961, 0.7637], ["Ti", 0.8722, 0.7034, 0.6902], ["O", 0.8605, 0.9107, 0.9082], ["O", 0.2781, 0.3426, 0.8671], ["Al", 0.3472, 0.5003, 0.6681], ["Al", 0.1597, 0.5142, 0.9382], ["O", 0.0492, 0.0622, 0.8595], ["O", 0.6395, 0.2844, 0.8508], ["Al", 0.6282, 0.4618, 0.6703], ["Ti", 0.786, 0.3308, 0.7716], ["O", 0.2267, 0.8241, 0.6538], ["O", 0.6882, 0.8522, 0.6527], ["O", 0.7085, 0.4236, 0.7931], ["O", 0.0198, 0.9923, 0.9597], ["O", 0.3122, 0.9311, 0.9183], ["Ti", 0.9959, 0.6544, 0.9341], ["O", 0.8526, 0.8505, 0.6983], ["O", 0.1259, 0.8192, 0.958], ["O", 0.0173, 0.7761, 0.7505], ["O", 0.4301, 0.7533, 0.7257], ["O", 0.5203, 0.0543, 0.6517], ["Al", 0.4741, 0.1522, 0.8441], ["Ti", 0.8, 0.9747, 0.6793], ["Ti", 0.0568, 0.6445, 0.7368], ["O", 0.6124, 0.2539, 0.7514], ["O", 0.8265, 0.4787, 0.9191], ["O", 0.803, 0.1445, 0.6523], ["Ti", 0.1939, 0.0205, 0.9402], ["Al", 0.69, 0.1994, 0.6666], ["O", 0.0051, 0.5103, 0.9599], ["O", 0.973, 0.0467, 0.7547], ["O", 0.1346, 0.9855, 0.9005]]}, "definitions": "The barrier for holes is the channel's valence edge less the insulator's, and that for electrons is the insulator's conduction edge less the channel's. By our own rule, the glass's valence edge passes over one filled level for every 20 anions, which in oxides usually puts it 0.2 to 0.7 eV under the highest, and with nitrogen can put it further. Its conduction edge passes over up to as many empty levels that are spread over fewer than ten atoms.", "run_times": ["r²SCAN and HSE06 on the channel's crystal (4 atoms): 11 s on 16 vCPUs (Intel Xeon).", "melt, quench and vibrations of the glass with PET-MAD, 6 runs (116 atoms): 2,642 to 3,675 s each on 4 vCPUs (AMD EPYC).", "r²SCAN relaxation of the glass in the DFT code, 6 runs (116 atoms): 158 to 396 s each on 16 vCPUs (AMD EPYC, Intel Xeon).", "levels of the glass in the DFT code, once with HSE06 and twice with dielectric-dependent PBE0, 6 runs (116 atoms): 231 to 496 s each on 16 vCPUs (AMD EPYC, Intel Xeon).", "melt and quench of the insulator on the channel with PET-MAD, 10 runs (293 atoms): 660 to 1,867 s each on 16 vCPUs (AMD EPYC, Intel Xeon).", "r²SCAN relaxation of the stack in the DFT code, 10 runs (383 atoms): 359 to 759 s each on 16 vCPUs (AMD EPYC, Intel Xeon)."]}